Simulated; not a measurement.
{"formula": "Rb2CaPaTe4", "space_group": "P2/m", "property": "band gap", "method": {"name": "HSE06, without phonons or spin–orbit coupling", "program": "dft", "known_error": "We have no test on such magnets, and in our tests on four magnetic dioxides of actinides HSE06 missed the measured gap by 0.3 eV on average."}, "notes": ["Whether the gap is direct is judged in the zone of the magnetic cell, which is 4 times as large as the crystal's primitive cell and folds its bands.", "Spin–orbit coupling, which is left out, splits a partly filled f shell, and may change this gap markedly.", "The remaining notes are on the crystal's structure and ground state.", "Few compounds of Pa have been made, so a missing competing phase is likelier than usual.", "A partly filled 5f shell has several states in r²SCAN, and a calculation can end in one that is up to 0.1 eV per atom above the lowest, with another gap and another ranking of the magnetic orders.", "r²SCAN+rVV10 can choose the wrong magnetic order, or give one to a crystal that really has none."], "caution": "The crystal's structure or ground state is in some doubt; see the notes after the results.", "structure": {"cell": {"a": 7.907, "b": 4.609, "c": 8.806, "beta": 107.46}, "sites": [["Rb", "1a", 0, 0, 0], ["Rb", "1e", 0.5, 0.5, 0], ["Ca", "1f", 0, 0.5, 0.5], ["Pa", "1g", 0.5, 0, 0.5], ["Te", "2m", 0.2451, 0, 0.7033], ["Te", "2n", 0.2728, 0.5, 0.2959]], "relaxed_in": "r²SCAN+rVV10", "starting_structure": "a calculated one from the Alexandria database"}, "values": {"band_gap_eV": 2.07, "gap_type": "direct", "least_direct_gap_eV": 2.07, "band_gap_with_spin_orbit_eV": null}, "ground_state": {"method": "r²SCAN+rVV10", "program": "dft", "energy_above_hull_meV_per_atom": 0, "band_gap_eV": 0.8, "band_gap_with_spin_orbit_eV": 0.61, "magnetic_order": "antiferromagnetic"}, "notes_on_the_results": {"notes": ["HSE06 with spin–orbit coupling isn't set up here for magnets. The change that the coupling makes in r²SCAN+rVV10 would leave a gap of 1.88 eV, but what it does to this partly filled shell there needn't hold in HSE06.", "The remaining notes are on the crystal's structure and ground state.", "The ground state's moments on protactinium are the spins alone, without the orbital moments that spin–orbit coupling brings. The real moments on protactinium, and their order, may be quite different, or they may vanish.", "The ground state's band edges weren't searched for again with spin–orbit coupling, so its gap with that may be too wide."]}, "run_times": {"this_property": ["HSE06 single point with band energies, 2 runs (32 atoms, 4 k-points, bands at 5 k-points, spin-polarised): 18 to 24 min each on 32 vCPUs (AMD EPYC).", "PBEsol+U single point, 2 runs (32 atoms, 3 k-points, spin-polarised): 64 s to 3.5 min each on 16 vCPUs (AMD EPYC).", "PBEsol+U single point (32 atoms, 3 k-points, spin-polarised): 42 s on 4 vCPUs (AMD EPYC).", "PBEsol+U search for the lowest filling of the orbitals (32 atoms, 3 k-points, spin-polarised, light settings): 13 min on 4 vCPUs (AMD EPYC).", "Together these used 25 vCPU-hours."]}}